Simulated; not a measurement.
{"formula": "CuSO4", "space_group": "Pban", "property": "refractive index and optical absorption", "method": {"name": "r²SCAN+rVV10 by independent particles, moved to HSE06's gap, without excitons, local fields, phonons or spin–orbit coupling", "program": "dft", "known_error": "We have no test on magnets, and in our tests on 54 other crystals with direct gaps over 1.2 eV, it missed the refractive index measured below the gap by 3% on average."}, "notes": ["The onsets share the error of HSE06's gap. In our tests on nine magnetic oxides of copper, HSE06's gap was always wider than the measured one, by 1.4 eV on average.", "The remaining notes are on the crystal's structure and ground state.", "Without a U, the gap in r²SCAN+rVV10 of a compound with moments on an open d shell can be several times too narrow.", "r²SCAN+rVV10 can choose the wrong magnetic order, or give one to a crystal that really has none."], "caution": "Some of these results are doubtful; see the notes after them.", "values": {"refractive_index_at_long_wavelengths": 1.84, "electronic_permittivity": 3.37, "refractive_index_at_589_nm": 1.91, "refractive_index_at_589_nm_by_polarisation": {"along a": 2.01, "along b": 1.71, "along c": 2.01}, "birefringence_at_long_wavelengths": 0.234, "birefringence_at_589_nm": 0.302, "abbe_number": 12, "onset_of_direct_absorption_at_1_per_μm_eV": 3.46, "onset_above_band_gap_eV": 0.12, "onset_of_direct_absorption_at_10_per_μm_eV": 3.55, "direct_absorption_at_589_nm_per_μm": 0, "efficiency_of_an_ideal_solar_cell_0.5_μm_thick_by_direct_absorption_percent": 1.4}, "measured": ["Measured on CuSO4 (hydrocyanite): refractive index 1.733 (at 589 nm, single value).", "Measured on CuSO4 (chalcocyanite, Pnma): refractive index 1.733 (at 589 nm).", "Measured on CuSO4 (orthorhombic): refractive index 1.739 (single value listed)."], "structure": {"origin_choice": 2, "cell": {"a": 4.244, "b": 7.74, "c": 4.18}, "sites": [["Cu", "2a", 0.25, 0.25, 0], ["S", "2c", 0.75, 0.25, 0.5], ["O", "8m", 0.0477, 0.6407, 0.2938]], "relaxed_in": "r²SCAN+rVV10", "starting_structure": "a calculated one from the Alexandria database"}, "ground_state": {"method": "r²SCAN+rVV10", "program": "dft", "energy_above_hull_meV_per_atom": 86, "magnetic_order": "antiferromagnetic"}, "notes_on_the_results": {"notes": ["Every transition is moved up by 2.22 eV, which makes the least direct gap 3.45 eV, as in HSE06. The band gap in HSE06 is 3.34 eV, and without phonons nothing is absorbed between the two.", "The transition across r²SCAN+rVV10's least direct gap is weak: its Kane energy 2|p|²/m is 0.02 eV, as a mean over polarisations (0.00 along a, 0.07 along b and 0.00 along c). No transition at that point up to 3.0 eV higher has a mean Kane energy of 1 eV.", "The polarisations' onsets lie close together: their spread, from where one reaches 1 per μm to where all do, is 0.06 eV.", "Up to 10 eV, the mean ε₂, smoothed by 0.1 eV, has peaks of 5.3 at 3.7 eV, 0.74 at 6.6 eV and 0.73 at 8.1 eV.", "The shift exceeds the gap that it corrects, so the strength of the absorption near the edge is uncertain. Where that absorption is strong, the index is uncertain too, even at long wavelengths. In a magnet one shift for all transitions is crude, and those within an ion's own shell, which colour many such crystals, are missing. Local fields would lower the index and the absorption most for light polarised perpendicular to its layers. In our tests on four layered semiconductors, that index less the one within the layers was 0.2 to 0.6 too high, so a large birefringence may be half the real one, and a small one many times too small or of the wrong sign.", "The remaining notes are on the crystal's structure and ground state.", "The crystal lies 86 meV per atom above another structure of this formula, a measured one (COD 9009830) in space group Pnma."]}, "run_times": {"this_property": ["HSE06 single point with band energies (24 atoms, 45 k-points, bands at 10 k-points, spin-polarised): 83 s on 16 vCPUs (Intel Xeon).", "r²SCAN+rVV10 single point with independent-particle optics (24 atoms, 160 k-points, 80-point k-mesh for the optics, 162 bands, k·p interpolation between the k-points, spin-polarised): 52 s on 16 vCPUs (Intel Xeon).", "r²SCAN+rVV10 single point with independent-particle optics (24 atoms, 160 k-points, 1 k-point for the optics, 30 empty bands, spin-polarised): 36 s on 16 vCPUs (Intel Xeon).", "Together these used 46 vCPU-minutes."]}}